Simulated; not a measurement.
{"formula": "MgHf4GaC2", "space_group": "P-6m2", "property": "optical response and colour of a metal", "method": {"name": "r²SCAN", "program": "dft", "known_error": "In our tests on 21 metals, its reflectance near 633 nm missed the measured one by 4 percentage points in the median, but by 19 to 28 in copper, TiN and AuAl₂, and in an earlier test by 38 in VN."}, "notes": ["The spectrum is that of independent particles, without local fields or spin–orbit coupling. The free electrons' damping isn't calculated, but taken as 0.1 eV. The transitions between bands are smeared by 0.1 eV, and their lifetimes, which would smooth peaks and dips, are left out.", "A reflectance is a flat surface's at normal incidence, and the colour is that of its mirror reflection in daylight. They and ε are means over polarisations. The film is free-standing and has that mean ε, and the sunlight is AM1.5G. The sphere is far smaller than the wavelength, and a value for a range is a mean over photon energy.", "The lowest plasmon is taken as the first energy at which ε₁ rises through zero with an ε₂ under 2, or under 5 if that zero is sharp. The strongest peak of energy loss can lie far higher. Over 8 eV ε₁ often grazes zero, so the plasmon can be many eV wide, and another zero could have counted. Its energy hasn't been tested against measurement."], "structure": {"cell": {"a": 3.277, "c": 14.814}, "sites": [["Mg", "1a", 0, 0, 0], ["Hf", "2g", 0, 0, 0.3481], ["Hf", "2h", "1/3", "2/3", 0.1806], ["Ga", "1d", "1/3", "2/3", 0.5], ["C", "2i", "2/3", "1/3", 0.2642]], "relaxed_in": "r²SCAN", "starting_structure": "a calculated one from the Open Quantum Materials Database"}, "values": {"unscreened_plasma_energy_of_free_electrons_eV": 4.03, "least_unscreened_plasma_energy_over_polarisations_eV": 1.56, "polarisation_of_plasmon_and_onset": "across c", "lowest_plasmon_eV": 16.02, "interband_onset_eV": null, "reflectance_percent": {"450 nm": 40, "550 nm": 41, "633 nm": 51, "650 nm": 53}, "permittivity_at_633_nm": {"ε1": -0.77, "ε2": 13}, "interband_ε2": {"0.5 eV": 34, "0.75 eV": 34, "1 eV": 24, "1.25 eV": 18, "1.5 eV": 19, "2 eV": 12, "3 eV": 10, "5 eV": 7.9}, "plasmonic_quality_−ε1/ε2_at_633_nm": 0.06, "colour_CIELAB": {"L*": 71, "a*": 3, "b*": 3, "C*": 4}, "sunlight_absorbed_by_an_opaque_piece_percent": 47, "daylight_through_a_10_nm_film_percent": 36, "width_of_hyperbolic_range_eV": 0.0, "absorption_of_a_small_sphere_in_water_um2_per_um3": {"400 to 700 nm": 19, "700 to 1350 nm": 5.9}, "mean_interband_ε2_from_800_to_2500_nm": 25}, "ground_state": {"method": "r²SCAN", "program": "dft", "energy_above_hull_meV_per_atom": 70, "magnetic_order": "none"}, "notes_on_the_results": {"notes": ["The free electrons' plasma energy is 4.03 eV (4.8 across c and 1.6 along c). The plasmon is given for light polarised across c, where the crystal conducts best. That polarisation's ε₁ first rises through zero at 2.11 eV, but with an ε₂ of 7.9 that is too damped to count as a plasmon. The lowest zero that is sharp, or has little loss, is the plasmon at 16.02 eV.", "For light polarised across c, the ε₂ of the transitions between bands is already over 1 at 0.3 eV, the lowest energy that is looked at, so no onset is given. A clear window, in which it stays under 1 just above the plasmon, is looked for only where the plasmon lies under 5 eV.", "At 633 nm, by axis, ε is −3.7 + 9.1i across c and 5.0 + 20i along c.", "Between 0.5 and 5 eV, a small sphere of it in water absorbs with its most prominent peak at 2.05 eV, where its cross-section for each volume is 20 μm² per μm³ and ε is −1.6 + 8.2i for the polarisation that absorbs most. By 5 eV that cross-section has risen further, to 52. The sphere's plasmon needs ε₁ near −3.5 and a small ε₂.", "From 0.3 eV, the lowest energy that is looked at, to 2.11 eV, ε₁ is negative for one polarisation and positive for another, and that is the widest of several such stretches. But to count as hyperbolic it has to be larger in size than ε₂ in both, and no such range is 0.05 eV wide. Within that stretch it comes nearest at 1.09 eV, where ε is −15 + 26i across c and 9.8 + 16i along c."]}, "run_times": {"this_property": ["r²SCAN single point with independent-particle optics (8 atoms, 507 k-points, 131 bands, k·p interpolation between the k-points): 88 s on 4 vCPUs (AMD EPYC)."]}}